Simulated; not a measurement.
{"property": "core-level binding energies and their shifts (XPS)", "surface": "bare cubic TaN(100), distorted", "species": "SiCl2 (silicon dichloride), after a reaction on the surface. It is split into ClSi (bonded to the surface's N and Ta) and Cl (bonded to the surface's Ta). Within the adsorbate 1 Si–Cl bond opened. Within the slab 9 Ta–N bonds opened and 2 Ta–N bonds formed.", "structure_from": "r²SCAN+rVV10 in our DFT code relaxed it, after a search with a learned potential. That search was for the whole adsorbate and met this product on the way, so other products may lie lower, and the barrier to it wasn't calculated.", "slab": "The slab was cut from the bulk crystal, with 3 atomic layers. The lowest is held at the bulk's places. The best arrangements from annealing with the learned potential PET-MAD-S were at most 0.01 eV lower in DFT. Here its cell has 48 Ta, 48 N, Si and 2 Cl in all, on 1.54 nm², which makes 0.65 of the added species per nm². Real cubic TaN has vacancies. This perfect, thin slab distorts, which lifts one top N in four and lowers the energy by about 0.17 eV for each top Ta. That pattern is this cell's, not a measured one, and an adsorbate can change it. The clean face is metastable, as a rearranged form of a slab of 64 atoms lies about 0.9 eV lower in r²SCAN+rVV10.", "definition": "A binding energy is the energy that takes one electron out of that atom's core shell, with the other electrons relaxed and the nuclei held, as in the main line of an X-ray photoelectron spectrum (XPS). It counts from the Fermi level. For a shift from a gas, the clean face's work function is added. A shift is this line less the other, so that a positive one is a higher binding energy. Its initial-state part is the change in the depth of the shell's Kohn–Sham level without a hole, and its final-state part is the rest, which is negative where the hole is better screened. Satellites, multiplets and vibrations are left out.", "method": "Plane-wave PAW DFT in VASP 6.6.1, in r²SCAN, RPBE and PBEsol, all on that one structure, with a cutoff of 450 eV, real-space projectors, Gaussian smearing of 0.15 eV, a Γ-centred 3×3 mesh, and the Coulomb kernel cut off across the vacuum. The PAW files are Ta_pv, N_GW, Si_GW and Cl_GW. Each energy is the difference of two self-consistent total energies, with and without the hole (ΔSCF). The hole is spherical and has no spin, and the rest of the core is frozen. The runs have no spin. The electron goes to the Fermi level. Our own classical correction, for a charge and its mirror image with the calculated dipole, takes out the repulsion of the hole's periodic images. Charges are Bader's, from critic2, and count the hole's own. They're only a rough guide to a shift, since a hole makes its atom's basin swell, and the border between two atoms of one element moves easily. So a species' gain of Bader electrons overstates what the hole draws from the slab, most of all where its atom is bonded to the surface. A bond here is a distance within about 0.4 Å of the sum of two covalent radii.", "scale": "The calculation gives only differences, so each functional is made to match one measured line of each element, which no shift depends on: Si 2p3/2 at 107.1 eV in SiH4 gas (our estimate from the 107.3 eV that Ozaki et al., 2016 give for Si 2p, which we take for the doublet's centre); Cl 2p3/2 at 207.39 eV in HCl gas (as given by Beach, 1985); N 1s at 405.52 eV in NH3 gas (as given by Jana and Herbert, 2023); Ta 4f7/2 at 21.6 eV from the Fermi level in tantalum (as given by the X-Ray Data Booklet).", "known_errors": "Our lab check was on faces of metals, clean and with atoms or small molecules. r²SCAN missed 19 measured shifts of the substrate's own top atoms by 0.07 eV on average, or 20% of their mean size (RPBE by 0.06 eV and PBEsol by 0.06 eV), and by 0.1 at most, and had the right sign in 15 of the 15 of 0.2 eV or more. It missed 34 binding energies by 0.20 eV on average, or 0.05% (RPBE by 0.26 eV and PBEsol by 0.27 eV), and by 0.7 at most. In a change of those from one species or surface to another it missed by 0.29 eV, or 23% of the changes' mean size. That met our own marks. It had no case like this one, with such a species on this sort of substrate, so these values' errors may be larger. The scale of Ta is set in a metallic crystal, and carries over to other materials less well. On such scales r²SCAN's binding energies of gases were off from measurements by -0.1 to +0.1 eV for Sn, -1.2 to -0.3 eV for Ti, -1.1 to -0.3 eV for Cr, +0.3 to +0.4 eV for Fe and +0.2 to +0.9 eV for Co (at most 0.3%), and no other element was tested. A distance between such a line and another element's has that error too, and shifts between like compounds should be surer. On the molecules by which we chose the PAW files, r²SCAN's shifts differed on average from those of all-electron PySCF, whose whole core relaxes, by 0.18 eV for Si (7%; 6 molecules; 0.11 eV in the final-state part alone), 0.09 eV for Cl (3%; 7 molecules; 0.03 eV in the final-state part alone), 0.04 eV for N (1%; 8 molecules; 0.02 eV in the final-state part alone) and 0.19 eV for Ta (6%; 3 molecules; 0.07 eV in the final-state part alone). In tests on Al, Cu or Ru, a line moved by 0.02 eV on average and 0.07 at most with the holes twice as far apart, at the same coverage (6 holes, in PBEsol); by 0.01 eV on average and 0.02 at most with a finer k-mesh (6 holes, in PBEsol); by 0.04 eV on average and 0.14 at most with a cutoff of 600 eV and exact projectors (6 holes, in r²SCAN). At the top of a tall species the holes' distance moved one by 0.11 eV. No thicker slab of a metal was tested. No shift of a surface species from a free molecule was checked against measurements, and such a one also has the error of the face's vacuum level. The lines are for this coverage, and include the field of the species in the other cells. In three PBEsol tests outside metals, a quarter of the coverage moved a line by 0.14 to 0.37 eV, or 14 to 27% of the species' change to the vacuum level. A line also depends on its structure: bonds 0.02 Å shorter moved one molecule's Hf 4f by 0.22 eV.", "substrate": {"about": "Its own lines are of a hole in a supercell of 128 atoms of the bulk crystal, at the slab's calculated lattice. The scales' crystals have lattices of their own, so even a pure metal's line can differ a little from the one that sets its scale.", "doubt": "Ta's levels in the clean slab's middle lie 0.8 eV higher than the bulk's, from the Fermi level in r²SCAN. So the slab is probably too thin, or too distorted, and its lines and shifts may be off by as much.", "binding_energy_eV": {"Ta 4f7/2": {"r²SCAN": 24.02, "RPBE": 23.92, "PBEsol": 23.89}, "N 1s": {"r²SCAN": 398.42, "RPBE": 398.45, "PBEsol": 398.64}}, "clean_face's_work_function_eV": {"r²SCAN": 3.28, "RPBE": 3.18, "PBEsol": 3.49}, "work_function_with_the_species_in_r²SCAN_eV": 3.98}, "lines": [{"line": "Si 2p3/2", "atom": "Si1", "which_is": "Si in ClSi, bonded to Cl, and to 2 N of the surface", "atoms_like_it_with_itself": 1, "bond_lengths_ang": {"Cl": [2.26], "surface N": [1.72, 1.81]}, "height_over_the_clean_face's_outermost_heavy_atom_ang": 1.2, "binding_energy_eV": {"r²SCAN": 100.51, "RPBE": 100.47, "PBEsol": 100.54}, "shifts": [{"from": "free SiCl2's Si bonded to 2 Cl", "eV": {"r²SCAN": -5.43, "RPBE": -5.42, "PBEsol": -5.2}, "initial-state_part_in_r²SCAN_eV": -2.06, "final-state_part_in_r²SCAN_eV": -3.37}], "in_r²SCAN": {"bader_charge_without_and_with_the_hole_e": [1.72, 1.44], "species'_gain_of_bader_electrons_with_the_hole": 1.09, "correction_for_the_hole's_images_already_included_eV": 0.0}}, {"line": "Cl 2p3/2", "atom": "Cl2", "which_is": "Cl, bonded to 2 Ta of the surface", "atoms_like_it_with_itself": 1, "bond_lengths_ang": {"surface Ta": [2.62, 2.66]}, "height_over_the_clean_face's_outermost_heavy_atom_ang": 1.8, "binding_energy_eV": {"r²SCAN": 199.12, "RPBE": 199.11, "PBEsol": 199.09}, "shifts": [{"from": "free SiCl2's Cl bonded to Si", "eV": {"r²SCAN": -3.74, "RPBE": -3.76, "PBEsol": -3.57}, "initial-state_part_in_r²SCAN_eV": -1.31, "final-state_part_in_r²SCAN_eV": -2.43}], "in_r²SCAN": {"bader_charge_without_and_with_the_hole_e": [-0.69, -0.04], "species'_gain_of_bader_electrons_with_the_hole": 0.4, "correction_for_the_hole's_images_already_included_eV": -0.02}}, {"line": "Cl 2p3/2", "atom": "Cl3", "which_is": "Cl in ClSi, bonded to Si, and to Ta of the surface", "atoms_like_it_with_itself": 1, "bond_lengths_ang": {"Si": [2.26], "surface Ta": [2.62]}, "height_over_the_clean_face's_outermost_heavy_atom_ang": 1.9, "binding_energy_eV": {"r²SCAN": 199.51, "RPBE": 199.46, "PBEsol": 199.44}, "shifts": [{"from": "free SiCl2's Cl bonded to Si", "eV": {"r²SCAN": -3.34, "RPBE": -3.42, "PBEsol": -3.22}, "initial-state_part_in_r²SCAN_eV": -0.81, "final-state_part_in_r²SCAN_eV": -2.53}], "in_r²SCAN": {"bader_charge_without_and_with_the_hole_e": [-0.74, -0.09], "species'_gain_of_bader_electrons_with_the_hole": 0.52, "correction_for_the_hole's_images_already_included_eV": -0.02}}, {"line": "N 1s", "atom": "N4", "which_is": "surface N bonded to 4 Ta, and to Si of the species", "atoms_like_it_with_itself": 1, "bond_lengths_ang": {"Ta": [2.11, 2.11, 2.18, 2.6], "species Si": [1.81]}, "height_over_the_clean_face's_outermost_heavy_atom_ang": -0.6, "binding_energy_eV": {"r²SCAN": 396.9, "RPBE": 396.97, "PBEsol": 397.16}, "shifts": [{"from": "the substrate's own line", "eV": {"r²SCAN": -1.52, "RPBE": -1.48, "PBEsol": -1.47}, "initial-state_part_in_r²SCAN_eV": -1.77, "final-state_part_in_r²SCAN_eV": 0.25}], "in_r²SCAN": {"bader_charge_without_and_with_the_hole_e": [-1.89, -1.54], "correction_for_the_hole's_images_already_included_eV": 0.0}}, {"line": "Ta 4f7/2", "atom": "Ta5", "which_is": "surface Ta bonded to 4 N, and to Cl of the species", "atoms_like_it_with_itself": 1, "bond_lengths_ang": {"N": [2.17, 2.17, 2.18, 2.33], "species Cl": [2.62]}, "height_over_the_clean_face's_outermost_heavy_atom_ang": -0.7, "binding_energy_eV": {"r²SCAN": 23.42, "RPBE": 23.27, "PBEsol": 23.23}, "shifts": [{"from": "the substrate's own line", "eV": {"r²SCAN": -0.6, "RPBE": -0.65, "PBEsol": -0.66}, "initial-state_part_in_r²SCAN_eV": -0.89, "final-state_part_in_r²SCAN_eV": 0.29}], "in_r²SCAN": {"bader_charge_without_and_with_the_hole_e": [1.57, 1.04], "correction_for_the_hole's_images_already_included_eV": 0.0}}, {"line": "Ta 4f7/2", "atom": "Ta6", "which_is": "surface Ta bonded to 4 N, and to Cl of the species", "atoms_like_it_with_itself": 1, "bond_lengths_ang": {"N": [2.01, 2.04, 2.04, 2.27], "species Cl": [2.62]}, "height_over_the_clean_face's_outermost_heavy_atom_ang": 0.1, "binding_energy_eV": {"r²SCAN": 24.12, "RPBE": 23.89, "PBEsol": 23.84}, "shifts": [{"from": "the substrate's own line", "eV": {"r²SCAN": 0.1, "RPBE": -0.03, "PBEsol": -0.06}, "initial-state_part_in_r²SCAN_eV": 0.01, "final-state_part_in_r²SCAN_eV": 0.09}], "in_r²SCAN": {"bader_charge_without_and_with_the_hole_e": [2.12, 1.64], "correction_for_the_hole's_images_already_included_eV": 0.0}}, {"line": "Ta 4f7/2", "atom": "Ta7", "which_is": "surface Ta bonded to 5 N, and to Cl of the species", "atoms_like_it_with_itself": 1, "bond_lengths_ang": {"N": [2.1, 2.15, 2.18, 2.27, 2.31], "species Cl": [2.66]}, "height_over_the_clean_face's_outermost_heavy_atom_ang": -0.6, "binding_energy_eV": {"r²SCAN": 24.34, "RPBE": 24.15, "PBEsol": 24.11}, "shifts": [{"from": "the substrate's own line", "eV": {"r²SCAN": 0.32, "RPBE": 0.23, "PBEsol": 0.22}, "initial-state_part_in_r²SCAN_eV": 0.36, "final-state_part_in_r²SCAN_eV": -0.04}], "in_r²SCAN": {"bader_charge_without_and_with_the_hole_e": [2.12, 1.61], "correction_for_the_hole's_images_already_included_eV": 0.0}}, {"line": "N 1s", "atom": "N8", "which_is": "surface N bonded to 2 Ta, and to Si of the species", "atoms_like_it_with_itself": 1, "bond_lengths_ang": {"Ta": [2.04, 2.26], "species Si": [1.72]}, "height_over_the_clean_face's_outermost_heavy_atom_ang": 1.2, "binding_energy_eV": {"r²SCAN": 396.19, "RPBE": 396.22, "PBEsol": 396.4}, "shifts": [{"from": "the substrate's own line", "eV": {"r²SCAN": -2.23, "RPBE": -2.23, "PBEsol": -2.23}, "initial-state_part_in_r²SCAN_eV": -2.43, "final-state_part_in_r²SCAN_eV": 0.2}], "in_r²SCAN": {"bader_charge_without_and_with_the_hole_e": [-1.8, -1.49], "correction_for_the_hole's_images_already_included_eV": 0.0}}], "agreement_of_the_functionals": {"shifts_whose_sign_they_agree_on": 7, "shifts_whose_sign_they_disagree_on": 0, "other_shifts_within_0.1_eV_of_zero_in_one_or_more": 1, "their_mean_span": "0.13 eV, or 6% of the shifts' mean size"}, "clean_face's_top_atoms'_binding_energies_in_r²SCAN_eV": ["N bonded to 5 Ta, 0.0 Å deep: 397.65", "Ta bonded to 5 N, 0.7 Å deep: 23.85", "N bonded to 5 Ta, 0.6 Å deep: 397.33"], "structure": {"about": "In Å, with z along the outward normal. The atoms with lines are numbered, and the rest of the species and the slab's nearest atoms follow.", "cell_ang": [[12.409, 0.0, 0.0], [0.0, 12.409, 0.0], [0.0, 0.0, 17.0]], "atoms": ["Si1 0.00 0.00 0.00", "Cl2 -1.95 -3.81 0.61", "Cl3 1.08 -1.84 0.75", "N4 0.11 -0.32 -1.78", "Ta5 1.36 -2.10 -1.84", "Ta6 -2.41 -1.82 -1.02", "Ta7 -1.78 -4.97 -1.78", "N8 -1.70 -0.23 0.04", "N -3.58 -0.37 -1.78", "N -1.74 -1.95 -2.95", "N -0.08 -3.72 -1.75", "Ta -0.20 -0.63 -3.85", "Ta 1.37 1.36 -1.82", "N -3.48 -3.65 -1.81", "N 2.93 -3.60 -1.64", "N -1.75 -4.93 -3.96", "Ta -1.99 1.21 -1.68", "N -0.25 -6.65 -1.71", "N -3.38 -6.62 -1.62", "N 2.98 -0.42 -1.77", "Ta 2.70 -3.42 -3.92", "Ta -5.08 -2.10 -1.88", "Ta -0.21 -3.35 -3.87", "N 1.35 0.96 -4.00", "Ta 2.69 -0.66 -3.92", "Ta -0.44 -6.65 -3.91", "Ta -3.11 -3.32 -3.92", "Ta -3.17 -6.66 -3.90", "N -0.23 2.76 -1.65", "Ta 4.47 -2.05 -1.92", "N -1.71 1.14 -3.87", "Ta 1.48 -5.24 -1.87"]}, "run_times": ["the ground state of a slab in VASP, in PBEsol and then RPBE and then r²SCAN (99 atoms): 2,214 s on 16 vCPUs (Intel Xeon).", "a core hole of a slab in VASP, in PBEsol and then RPBE and then r²SCAN, 8 runs (99 atoms): 1,432 to 2,604 s each on 16 vCPUs (AMD EPYC, Intel Xeon)."]}